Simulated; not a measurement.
{"formula": "VAsO4", "space_group": "P2_1/c", "property": "electric field gradients and quadrupole couplings", "method": {"name": "r²SCAN", "program": "dft", "known_error": "In our tests on 74 crystals, none a known magnet or with a U, 83 quadrupole couplings lay typically 10% from the measured ones, but small ones can be far off, and in four salts with nearly degenerate d orbitals Fe's Mössbauer splittings were mostly 1.6 to 3 times too large."}, "notes": ["The gradients are for atoms at rest. Vzz is the tensor's principal value of largest size. A coupling is the size of eQVzz/h, for the isotope's tabulated quadrupole moment Q (Stone, IAEA, INDC(NDS)-0833, 2021). A site's number counts its element's sites in the structure's order.", "The gradients are those of the magnetic state, whose order, uneven filling of the orbitals or slight distortion can give a site a gradient or an asymmetry that the structure's symmetry forbids. Where it makes a site's atoms differ, the largest is given. An NQR line leaves out the hyperfine field of that order, which would split it.", "The remaining notes are on the crystal's structure and ground state.", "r²SCAN can choose the wrong magnetic order, or give one to a crystal that really has none."], "caution": "Some of these results are doubtful; see the notes after them.", "structure": {"cell": {"a": 6.412, "b": 5.961, "c": 7.916, "beta": 113.13}, "sites": [["V", "4e", 0.1331, 0.1082, 0.2118], ["As", "4e", 0.294, 0.6013, 0.1441], ["O", "4e", 0.1134, 0.6705, 0.5701], ["O", "4e", 0.1459, 0.0534, 0.7441], ["O", "4e", 0.2879, 0.4871, 0.9496], ["O", "4e", 0.449, 0.1691, 0.2068]], "relaxed_in": "r²SCAN", "starting_structure": "a calculated one from the Materials Project"}, "values": {"sites": {"V": {"Vzz_1e21_V_per_m2": -5.97, "asymmetry": 0.18, "isotope": "51V", "quadrupole_coupling_size_MHz": 7.5, "highest_NQR_line_MHz": 1.6}, "As": {"Vzz_1e21_V_per_m2": -8.6, "asymmetry": 0.81, "Vzz_axis": "towards a neighbouring O", "isotope": "75As", "quadrupole_coupling_size_MHz": 64.7, "highest_NQR_line_MHz": 35.7}, "O1": {"Vzz_1e21_V_per_m2": 11.7, "asymmetry": 0.62, "isotope": "17O", "quadrupole_coupling_size_MHz": 7.25, "highest_NQR_line_MHz": 2.05}, "O2": {"Vzz_1e21_V_per_m2": 12.2, "asymmetry": 0.73, "isotope": "17O", "quadrupole_coupling_size_MHz": 7.54, "highest_NQR_line_MHz": 2.09}, "O3": {"Vzz_1e21_V_per_m2": 13.8, "asymmetry": 0.46, "isotope": "17O", "quadrupole_coupling_size_MHz": 8.56, "highest_NQR_line_MHz": 2.47}, "O4": {"Vzz_1e21_V_per_m2": 15.2, "asymmetry": 0.18, "isotope": "17O", "quadrupole_coupling_size_MHz": 9.38, "highest_NQR_line_MHz": 2.8}}}, "ground_state": {"method": "r²SCAN", "program": "dft", "energy_above_hull_meV_per_atom": 164, "magnetic_order": "ferromagnetic"}, "notes_on_the_results": {"notes": ["By Löwdin's projections, As's p orbital along the axis of Vzz holds 0.66 electrons, and the two across it 0.65 each on average. These counts move charge from anions to cations, so they compare only between sites with like neighbours, and to about 0.03 electron. In our tests an imbalance of under 0.2 electron followed the gradient poorly.", "Where the asymmetry is near 1, Vzz's sign and axis say little.", "The remaining notes are on the crystal's structure and ground state.", "Another structure of this formula, one built by analogy with a form of VPO₄, in space group Cmcm, lies 90 meV per atom below the crystal.", "Without a U, the gap in r²SCAN of a compound with moments on an open d shell can be several times too narrow."]}, "run_times": {"this_property": ["r²SCAN single point with electric field gradients (24 atoms, 160 k-points, spin-polarised): 33 s on 16 vCPUs (AMD EPYC).", "r²SCAN single point (24 atoms, 160 k-points, spin-polarised): 45 s on 16 vCPUs (AMD EPYC).", "Together these used 21 vCPU-minutes."]}}